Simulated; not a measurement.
{"formula": "ZrVGe", "space_group": "I4/mmm", "property": "electric field gradients and quadrupole couplings", "method": {"name": "r²SCAN", "program": "dft", "known_error": "In our tests on 74 crystals, none a known magnet or with a U, 83 quadrupole couplings lay typically 10% from the measured ones, but small ones can be far off, and in four salts with nearly degenerate d orbitals Fe's Mössbauer splittings were mostly 1.6 to 3 times too large."}, "notes": ["The gradients are for atoms at rest. Vzz is the tensor's principal value of largest size. A coupling is the size of eQVzz/h, for the isotope's tabulated quadrupole moment Q (Stone, IAEA, INDC(NDS)-0833, 2021).", "The gradients are those of the magnetic state, whose order, uneven filling of the orbitals or slight distortion can give a site a gradient or an asymmetry that the structure's symmetry forbids. Where it makes a site's atoms differ, the largest is given. An NQR line leaves out the hyperfine field of that order, which would split it."], "caution": "Some of these results are doubtful; see the notes after them.", "structure": {"cell": {"a": 3.759, "c": 14.55}, "sites": [["Zr", "4e", 0, 0, 0.1763], ["V", "4c", 0, 0.5, 0], ["Ge", "4e", 0, 0, 0.3721]], "relaxed_in": "r²SCAN", "starting_structure": "a calculated one from the Materials Project"}, "values": {"sites": {"Zr": {"Vzz_1e21_V_per_m2": -3.28, "asymmetry": 0.0, "isotope": "91Zr", "quadrupole_coupling_size_MHz": 14.0, "highest_NQR_line_MHz": 4.19}, "V": {"Vzz_1e21_V_per_m2": -1.03, "asymmetry": 0.8, "Vzz_axis": "at right angles to c", "isotope": "51V", "quadrupole_coupling_size_MHz": 1.3, "highest_NQR_line_MHz": 0.259}, "Ge": {"Vzz_1e21_V_per_m2": 0.23, "asymmetry": 0.0, "isotope": "73Ge", "quadrupole_coupling_size_MHz": 1.08, "highest_NQR_line_MHz": 0.179}}}, "ground_state": {"method": "r²SCAN", "program": "dft", "energy_above_hull_meV_per_atom": 0, "magnetic_order": "antiferromagnetic"}, "notes_on_the_results": {"notes": ["By Löwdin's projections, V's d orbitals hold 3.93 electrons, and dxy + dx²−y² − (dxz + dyz)/2 − dz² is −0.07, with z along the axis of Vzz. These counts move charge from anions to cations, so they compare only between sites with like neighbours, and to about 0.03 electron. A positive imbalance makes Vzz more positive, but uneven p orbitals, which aren't counted, often outweigh it.", "At Zr and Ge, a coarser mesh of k-points may change the gradient by up to a quarter, or by 0.04 × 10²¹ V/m² where it is small.", "The remaining notes are on the crystal's structure and ground state.", "Only some starts reach its moments, and DFT often gives such a metal moments that the real one lacks, so this one's may not be real."]}, "run_times": {"this_property": ["r²SCAN single point with electric field gradients, 2 runs (12 atoms, spin-polarised): 20 s (484 k-points) and 27 s (864 k-points) on 16 vCPUs (Intel Xeon).", "r²SCAN single point (12 atoms, 512 k-points, spin-polarised): 34 s on 16 vCPUs (AMD EPYC).", "Together these used 22 vCPU-minutes."]}}